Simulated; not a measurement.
{"formula": "ScPtCu", "space_group": "Cmcm", "property": "electric field gradients and quadrupole couplings", "method": {"name": "r²SCAN", "program": "dft", "known_error": "These runs use's own PAW data, which differ from the ground state's."}, "notes": ["The gradients are for atoms at rest. Vzz is the tensor's principal value of largest size. A coupling is the size of eQVzz/h, for the isotope's tabulated quadrupole moment Q (Stone, IAEA, INDC(NDS)-0833, 2021).", "Spin–orbit coupling is left out, which can move the gradients at and beside Pt. In our tests it moved some heavy elements' by next to nothing, and Bi's in Bi₂Se₃ by over half.", "We haven't compared a gradient at Pt with measurement, so the known error doesn't cover it."], "caution": "Some of these results are doubtful; see the notes after them.", "values": {"sites": {"Sc": {"Vzz_1e21_V_per_m2": 2.24, "asymmetry": 0.74, "isotope": "45Sc", "quadrupole_coupling_size_MHz": 11.9, "highest_NQR_line_MHz": 2.4}, "Pt": {"Vzz_1e21_V_per_m2": -21.8, "asymmetry": 0.39, "Vzz_axis": "along b"}, "Cu": {"Vzz_1e21_V_per_m2": -1.42, "asymmetry": 0.2, "isotope": "63Cu", "quadrupole_coupling_size_MHz": 7.57, "highest_NQR_line_MHz": 3.81}}}, "structure": {"cell": {"a": 3.685, "b": 12.495, "c": 4.037}, "sites": [["Sc", "4c", 0, 0.0959, 0.25], ["Pt", "4c", 0, 0.413, 0.25], ["Cu", "4c", 0, 0.7518, 0.25]], "relaxed_in": "r²SCAN", "starting_structure": "a calculated one from the Alexandria database"}, "ground_state": {"method": "r²SCAN", "program": "dft", "energy_above_hull_meV_per_atom": 66, "magnetic_order": "none"}, "notes_on_the_results": {"notes": ["By Löwdin's projections in the DFT code, Pt's d orbitals hold 9.06 electrons, and dxy + dx²−y² − (dxz + dyz)/2 − dz² is −0.01, with z along the axis of Vzz. These counts move charge from anions to cations, so they compare only between sites with like neighbours, and to about 0.03 electron. A positive imbalance makes Vzz more positive, but uneven p orbitals, which aren't counted, often outweigh it.", "The gradient at Pt is what is left of large parts that cancel.", "At Sc and Cu, a coarser mesh of k-points may change the gradient by up to a quarter, or by 0.04 × 10²¹ V/m² where it is small."]}, "run_times": {"this_property": ["r²SCAN single point with electric field gradients (6 atoms, 4,224 k-points): 2.7 min on 4 vCPUs (Intel Xeon).", "r²SCAN single point with electric field gradients on a coarser k-mesh as a check (6 atoms, 2,080 k-points): 65 s on 4 vCPUs (Intel Xeon).", "r²SCAN single point (6 atoms, 900 k-points): 24 s on 4 vCPUs (AMD EPYC).", "Together these used 17 vCPU-minutes."]}}